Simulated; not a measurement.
{"formula": "TlCaZnBr5", "space_group": "C2/c", "property": "electric field gradients and quadrupole couplings", "method": {"name": "r²SCAN+rVV10", "program": "dft", "known_error": "In our tests on 74 crystals, 83 quadrupole couplings of various elements lay typically 10% from the measured ones, and within 25% four times in five, though small ones can be far off."}, "notes": ["The gradients are for atoms at rest. Vzz is the tensor's principal value of largest size. A coupling is the size of eQVzz/h, for the isotope's tabulated quadrupole moment Q (Stone, IAEA, INDC(NDS)-0833, 2021). A site's number counts its element's sites in the structure's order.", "Spin–orbit coupling is left out, which can move the gradients at and beside Tl. In our tests it moved some heavy elements' by next to nothing, and Bi's in Bi₂Se₃ by over half.", "We haven't compared a gradient at Tl with measurement, so the known error doesn't cover it.", "The remaining notes are on the crystal's structure and ground state.", "Without spin–orbit coupling, the gap in r²SCAN+rVV10 of a halide of Tl or Pb is typically about 10% too narrow.", "With spin–orbit coupling a gap in r²SCAN+rVV10 is usually too narrow, so it needn't be nearer the real one than the gap without."], "structure": {"cell": {"a": 9.256, "b": 12.333, "c": 9.996, "beta": 113.13}, "sites": [["Tl", "4e", 0, 0.3528, 0.25], ["Ca", "4a", 0, 0, 0], ["Zn", "4e", 0, 0.6824, 0.25], ["Br", "4e", 0, 0.0947, 0.25], ["Br", "8f", 0.1266, 0.2111, 0.6254], ["Br", "8f", 0.1786, 0.4276, 0.947]], "relaxed_in": "r²SCAN+rVV10", "starting_structure": "a calculated one from the Alexandria database"}, "values": {"sites": {"Tl": {"Vzz_1e21_V_per_m2": 13.8, "asymmetry": 0.27}, "Ca": {"Vzz_1e21_V_per_m2": -2.63, "asymmetry": 0.15, "isotope": "43Ca", "quadrupole_coupling_size_MHz": 2.59, "highest_NQR_line_MHz": 0.554}, "Zn": {"Vzz_1e21_V_per_m2": -1.33, "asymmetry": 0.31, "isotope": "67Zn", "quadrupole_coupling_size_MHz": 3.92, "highest_NQR_line_MHz": 1.16}, "Br1": {"Vzz_1e21_V_per_m2": -7.73, "asymmetry": 0.19, "Vzz_axis": "at 87° to its shortest bond (to Ca)", "isotope": "79Br", "quadrupole_coupling_size_MHz": 57.7, "highest_NQR_line_MHz": 29.0}, "Br2": {"Vzz_1e21_V_per_m2": 21.3, "asymmetry": 0.23, "Vzz_axis": "towards a neighbouring Zn", "isotope": "79Br", "quadrupole_coupling_size_MHz": 159, "highest_NQR_line_MHz": 80.3}, "Br3": {"Vzz_1e21_V_per_m2": 21.0, "asymmetry": 0.08, "Vzz_axis": "towards a neighbouring Zn", "isotope": "79Br", "quadrupole_coupling_size_MHz": 157, "highest_NQR_line_MHz": 78.4}}}, "ground_state": {"method": "r²SCAN+rVV10", "program": "dft", "energy_above_hull_meV_per_atom": 34, "magnetic_order": "none"}, "notes_on_the_results": {"notes": ["By Löwdin's projections, Br1's p orbital along the axis of Vzz holds 1.89 electrons, and the two across it 1.80 each on average; Br2's p orbital along the axis of Vzz holds 1.76 electrons, and the two across it 1.89 each on average; Br3's p orbital along the axis of Vzz holds 1.77 electrons, and the two across it 1.89 each on average. These counts move charge from anions to cations, so they compare only between sites with like neighbours, and to about 0.03 electron. In our tests an imbalance of under 0.2 electron followed the gradient poorly."]}, "run_times": {"this_property": ["r²SCAN+rVV10 single point with electric field gradients (16 atoms, 84 k-points): 16 s on 16 vCPUs (Intel Xeon).", "r²SCAN+rVV10 single point (16 atoms, 84 k-points): 23 s on 16 vCPUs (Intel Xeon).", "Together these used 10 vCPU-minutes."]}}